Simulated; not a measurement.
{"formula": "Ba3SnAs3", "space_group": "Pnma", "property": "Bader charges", "method": {"name": "r²SCAN+rVV10, with Bader's analysis of the density", "program": "our DFT code", "known_error": "In our tests on over 100 crystals, our DFT code's and VASP's mean charges of an element differed by 0.01 e in the median, and by about 0.3 e at most, in perchlorates, where our DFT code's match a calculation with all the electrons."}, "notes": ["Sites are numbered by element in the order of the structure's list, and are given only where an element's atoms differ by 0.05 e or more.", "A Bader charge is not an oxidation state: in a salt it's usually smaller, and in an alloy it also counts how the atoms share the space.", "Our own script averages the atoms' charges, and gives any maximum of the density on a bond between two like atoms of a non-metal or metalloid to those atoms.", "Electrons between the atoms, as in an electride, count as an atom's unless the density has a maximum there.", "The values leave out spin–orbit coupling."], "caution": "The crystal's structure or ground state is in some doubt; see the notes after the results.", "values": {"mean_charges_e": {"Ba": 1.31, "Sn": 0.37, "As": -1.43}, "charges_of_unlike_sites_e": {"As1": -1.29, "As2": -1.51, "As3": -1.5}, "mean_basin_volumes_Å3": {"Ba": 29.5, "Sn": 26.8, "As": 39.9}}, "structure": {"cell": {"a": 13.445, "b": 4.976, "c": 14.046}, "sites": [["Ba", "4c", 0.0763, 0.25, 0.1081], ["Ba", "4c", 0.2815, 0.25, 0.2953], ["Ba", "4c", 0.3597, 0.25, 0.9923], ["Sn", "4c", 0.0499, 0.25, 0.6933], ["As", "4c", 0.0301, 0.25, 0.3437], ["As", "4c", 0.0911, 0.25, 0.8809], ["As", "4c", 0.2385, 0.25, 0.6215]], "relaxed_in": "r²SCAN+rVV10", "starting_structure": "a calculated one from the Alexandria database"}, "ground_state": {"method": "r²SCAN+rVV10", "program": "our DFT code", "energy_above_hull_meV_per_atom": 24, "magnetic_order": "none"}, "notes_on_the_results": {"notes": ["The remaining notes are on the crystal's structure and ground state.", "The crystal lies 24 meV per atom above another structure of this formula, one built by analogy in space group P2_1/c."]}, "run_times": {"this_property": ["Our DFT code, r²SCAN+rVV10 single point with Bader charges (28 atoms, 96 k-points): 78 s on 16 vCPUs (Intel Xeon)."]}}